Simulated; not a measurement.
{"formula": "Rb3Na2ScF9", "space_group": "P-3m1", "property": "relaxed structure and formation energy", "method": {"name": "r²SCAN", "program": "dft", "known_error": "On oxides and halides in our tests, it missed measured formation enthalpies by 0.07 eV per atom and volumes by 1% on average. Its competing phases and elements may have used any of our builds. Put on one zero, their energies agreed within 0.13 meV per atom in nine of ten, but about one magnetic run in fifty ended in another state."}, "notes": ["A learned potential took the relaxation's first steps, and DFT finished it. No distortion of lower symmetry was looked for, except any that an order of spins or orbitals brings, so the crystal may be unstable against one.", "The hull is built from a list of measured and predicted phases of these elements, in the same method. Most of those were relaxed by a learned potential and then loosely by DFT, which in a few left the potential's cell as it was.", "In our tests the cohesive energies of 22 transition metals missed by 0.4 eV per atom on average, and a compound carries its elements' errors in proportion.", "The states at the Fermi level are averaged over about 0.1 eV.", "A label such as Rb1 counts that element's sites, in the structure's order.", "The formation energy is relative to bcc Rb, bcc Na, hcp Sc (ferromagnetic in r²SCAN, unlike the real metal; the moments lower that metal by about 40 meV per Sc atom) and F₂ molecules.", "Our list of phases has no other structure of this formula, so none was compared.", "r²SCAN can give a metal moments that are too large, or that the real one lacks, and can choose the wrong order."], "caution": "Some of these results are doubtful; see the notes after them.", "values": {"formation_energy_eV_per_atom": -3.156, "energy_above_hull_meV_per_atom": 39, "cohesive_energy_eV_per_atom": 4.24, "band_gap_eV": 0.0, "states_at_fermi_level_per_eV_per_atom": 0.28, "unenhanced_sommerfeld_coefficient_mJ_per_K2_per_mol_of_atoms": 0.66, "density_g_per_cm3": 3.58, "volume_Å3_per_atom": 16.05, "magnetic_order": "ferromagnetic", "kind_of_order_is_decided_in_this_method": false, "net_moment_μB_per_formula_unit": 1.0, "dimensions_of_bonding": 3, "is_polar": false, "nearest_neighbours_Å": {"Sc–F": 2.01, "Na–F": 2.21, "Rb–F": 3.01}, "neighbours": {"Rb1": "12 F (6 at 3.01 and 6 at 3.13 Å) [RbF₁₂ cuboctahedron]", "Rb2": "12 F (6 at 3.02, 3 at 3.04 and 3 at 3.11 Å) [RbF₁₂ cuboctahedron]", "Na": "6 F (3 at 2.21 and 3 at 2.26 Å) [NaF₆ octahedron, angles 84 to 92°]", "Sc": "6 F at 2.01 Å [ScF₆ octahedron]", "F1": "2 Na at 2.26 Å (180° apart) and 4 Rb (2 at 3.01 and 2 at 3.04 Å)", "F2": "1 Sc at 2.01 Å, 1 Na at 2.21 Å and 4 Rb (2 at 3.02, 1 at 3.11 and 1 at 3.13 Å)"}, "shortest_distances_of_other_pairs_Å": {"Rb–Na": 3.63, "Rb–Sc": 3.72}, "lowest_mixture_of_other_formulas": [{"formula": "Rb2NaScF6", "space_group": "Fm-3m", "share_of_atoms": 0.667, "formation_energy_eV_per_atom": -3.591, "structure_is_from": "the Materials Project"}, {"formula": "RbF2", "space_group": "I4/mmm", "share_of_atoms": 0.2, "formation_energy_eV_per_atom": -2.038, "structure_is_from": "Alexandria"}, {"formula": "NaF", "space_group": "Fm-3m", "share_of_atoms": 0.133, "formation_energy_eV_per_atom": -2.951, "structure_is_from": "the Materials Project"}], "energy_above_that_mixture_meV_per_atom": 39}, "structure": {"cell": {"a": 6.019, "c": 7.673}, "sites": [["Rb", "1a", 0, 0, 0], ["Rb", "2d", "1/3", "2/3", 0.3256], ["Na", "2d", "1/3", "2/3", 0.8125], ["Sc", "1b", 0, 0, 0.5], ["F", "3e", 0.5, 0, 0], ["F", "6i", 0.1572, 0.8428, 0.6519]], "relaxed_in": "r²SCAN", "before_relaxation": {"source": "a calculated one from the Alexandria database", "space_group": "P-3m1", "cell": {"a": 6.151, "c": 7.795}, "sites": [["Rb", "1a", 0, 0, 0], ["Rb", "2d", "1/3", "2/3", 0.3193], ["Na", "2d", "1/3", "2/3", 0.8127], ["Sc", "1b", 0, 0, 0.5], ["F", "3e", 0.5, 0, 0], ["F", "6i", 0.1557, 0.8443, 0.6512]]}}, "notes_on_the_results": {"notes": ["Through its 6 F, Na shares corners with 3 Na (Na–F–Na 180°) and 3 Sc. Through its 6 F, Sc shares corners with 6 Na. That count leaves out Rb.", "The magnetic order is undecided, since the lowest states are too close to rank with confidence.", "Its Fermi level lies about 0.1 eV below a gap of about 7.5 eV, with 1 hole between them for every 15 atoms. The crystal's carriers and moments are those of holes in its anions' p bands. A functional without exact exchange spreads such holes too far, and so can a hybrid on the same symmetric structure. A real crystal would probably trap them, on single anions or in bonds between two, and not be a magnetic metal."]}, "run_times": {"relaxation_and_ground_state": ["The learned potential PET-MAD, first guess at the structure, which DFT may not use (15 atoms): 11 s on 4 vCPUs (AMD EPYC).", "r²SCAN single point, 4 runs (15 atoms): from 12 s (36 k-points, spin-polarised) to 20 s (144 k-points, spin-polarised, light settings) on 4 vCPUs (Intel Xeon), summing to 65 s.", "r²SCAN single point, 9 runs (spin-polarised): from 14 s (15 atoms, 100 k-points, light settings) to 65 s (30 atoms, 72 k-points, light settings) on 16 vCPUs (Intel Xeon), summing to 4.9 min.", "r²SCAN relaxation (15 atoms, 144 k-points, spin-polarised, 6 steps): 18 s on 16 vCPUs (Intel Xeon).", "r²SCAN single point with band energies, 2 runs (15 atoms, 486 k-points, spin-polarised): 17 s (bands at 20 k-points) and 42 s (bands at 117 k-points) on 16 vCPUs (Intel Xeon).", "Together these used 1.7 vCPU-hours."]}}